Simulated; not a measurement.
{"film": "amorphous Ga–Zn oxide (Ga:Zn = 1:5)", "defect": "an oxygen vacancy", "method": "Plane-wave PAW DFT in VASP 6.6.1, with the potentials In_d, Ga_d_GW, Zn, O and H, at 450 eV, in a periodic amorphous cell of about 72 metal atoms, made self-consistent at the one k-point (¼, ¼, ¼). Each run begins with a rough one in PBEsol, which in a charged cell gives a BRMIX warning, as it starts from neutral atoms. Every run is a single point at a structure that r²SCAN relaxed in our DFT code, in a cell that a learned potential had quenched. A defect's structure is a minimum from a search about one site. It needn't be the lowest there, nor its charge the stable one. The cell has one defect for about 100 O, and a uniform background cancels any charge. Its O are matched to the perfect film's by the least movement, which also names any vacant site, and a distance from the defect is from the nearest of that site and its H. r²SCAN and LAK are meta-GGAs, and HSE06 is a screened hybrid. A quadrupole coupling, as NMR sees it, is C_Q = eQV_zz/h, where V_zz is the largest principal value in size of the electric field gradient at the nucleus, with the atoms at rest and no spin. η is that tensor's asymmetry, from 0 to 1, and near 1 the sign of C_Q means little. Q is 2.85783 for ²H, −25.58 for ¹⁷O, 772 for ¹¹⁵In, 107 for ⁷¹Ga and 122 for ⁶⁷Zn, in mb (Pyykkö, Mol. Phys. 116, 1328, 2018), the last good to 8%. The cores are frozen, so their polarisation is left out. The atoms described are any H, any hydroxyl's O, the nearest metal to any H on metal and, where electrons are trapped, the nearby metal or pair of metals whose spheres gain most s electrons in r²SCAN. Beside an H, those must also match the metals that hold the electrons in our DFT code. If that leaves no O or no metal, the most changed one is added, which is that within 4 Å whose 1s level the defect moves most, up or down. In, Ga and Zn count as bonded to O within 2.65, 2.35 and 2.5 Å, and to H within 2.45, 2.2 and 2.25, and H to O within 1.3.", "film's_making": "The film is modelled by 7 cubic, periodic and stoichiometric cells of 150 atoms, with no surface and no hydrogen of their own. A learned potential cooled each from a melt, at 30 K/ps from 1,900 to 700 K, at no pressure. Most compositions were cooled more slowly, but those like this one then tend to crystallise. 1 more of this film's cells was dropped for beginning to crystallise. r²SCAN relaxed the cells to zero pressure, though a cube keeps a shear stress of about 1 GPa, and aged them: it put a vacancy (neutral, and +2) or a proton at each O, or a hydride beside each metal atom, relaxed, undid that and relaxed again, and kept any form that was over 0.04 eV lower with no O–O or metal–metal bond. A wider search can still find lower ones. A sputtered or ALD film isn't made so, and its structure may differ.", "known_errors": "Against PySCF's r²SCAN with all electrons in 11 small molecules, the gradients at In, Ga and Zn were on average 10 to 12% too small with the usual potentials, and 2 to 4% with semicore ones, which free the next s and p shells. With either they were about 4% too small at O, and 3% too large at H. In four cells of amorphous InGaZnO₄, semicore potentials raised In's by 10%, Ga's by 9% and Zn's by 4%. No value here is corrected for that. In five defects' cells with the usual potentials, a cutoff of 600 eV or four k-points moved an element's in r²SCAN by under 1% on average. No larger cell was tried, and no second code has repeated a film.", "lab_check": "Against seven measured couplings of Zn, Ga and O in crystalline oxides and hydroxides, r²SCAN's median miss was 20%, which misses our bar of 15%, LAK's 20% and HSE06's 18%. r²SCAN's were 20 to 26% too small at three Ga, 43% at the one Zn, and up to 17% too large at three O. With semicore potentials, which we tried afterwards, its median miss was 18%. We found none at In or H, or in a film.", "series": "Quadrupole couplings: oxygen vacancies in amorphous Ga–Zn oxide (Ga:Zn = 1:5)", "cell": {"name": "cell 4, site 96", "atoms_with_no_defect": "Ga12 Zn60 O78", "side_Å": 12.46, "film's_density_g/cm³": 5.27}, "charge": "0", "metals_about_the_vacant_site_in_the_perfect_film": "Ga2Zn", "atoms_within_4_Å_of_the_defect_or_described_below,_by_their_numbers_in_this_cell,_xyz_in_Å": "the vacant site: 0.00 0.00 0.00; Ga 9: -1.51 0.09 -0.46; Ga 5: 0.70 0.84 -1.37; Zn 16: 0.14 -2.04 1.40; O 73: -2.45 -0.57 1.02; O 143: 2.20 1.53 -0.45; O 125: -1.68 -0.86 -2.06; O 96: 1.89 -1.29 1.87; O 115: 1.56 -0.38 -2.50; Zn 20: 2.64 0.54 1.31; O 78: -2.36 1.72 -0.77; Zn 50: -1.83 -0.16 2.82; Zn 14: -0.19 -1.32 -3.13; O 146: 0.04 2.16 -2.64; Zn 54: -0.63 2.81 1.97; O 108: -0.87 -3.36 0.54; Zn 56: -1.09 3.11 -1.29; O 127: -0.37 -1.55 3.17; Ga 2: 2.22 -2.02 -1.98; O 117: 0.61 -2.89 -2.07; O 87: -0.02 3.70 0.39; O 72: -1.14 1.55 3.24; Zn 57: 1.89 3.49 -0.25", "nuclei": [{"nucleus": "¹⁷O of atom 96", "is": "the most changed O within 4 Å", "neighbours_(and_how_many_O_each_metal_has)": "Zn at 1.96 Å (4 O), Zn at 1.97 Å (3 O), Zn at 2.05 Å (4 O), Zn at 2.09 Å (4 O)", "from_the_defect_Å": 2.95, "in_the_perfect_film": "Zn at 1.94 Å (4 O), Zn at 2.01 Å (4 O), Zn at 2.02 Å (4 O), Zn at 2.03 Å (4 O)", "moved_from_there_Å": 0.1, "in_the_perfect_film_in_r²SCAN": {"C_Q_MHz": -2.57, "η": 0.88}, "C_Q_MHz": {"r²SCAN": -2.59, "LAK": 2.54, "HSE06": -2.64}, "η": {"r²SCAN": 0.94, "LAK": 0.97, "HSE06": 0.91}}, {"nucleus": "⁷¹Ga of atom 5", "is": "a metal with a share of the trapped electrons", "neighbours": "O at 1.87, 1.90 and 1.94 Å; nearest metal Ga at 2.51 Å", "from_the_defect_Å": 1.76, "in_the_perfect_film": "O at 1.84, 1.86, 1.88 and 1.88 Å; nearest metal Zn at 2.95 Å", "moved_from_there_Å": 0.2, "s_electrons_gained_in_r²SCAN": 0.09, "in_the_perfect_film_in_r²SCAN": {"C_Q_MHz": 7.4, "η": 0.54}, "C_Q_MHz": {"r²SCAN": -13.4, "LAK": -14.7, "HSE06": -14.1}, "η": {"r²SCAN": 0.3, "LAK": 0.26, "HSE06": 0.27}}, {"nucleus": "⁷¹Ga of atom 9", "is": "a metal with a share of the trapped electrons", "neighbours": "O at 1.86, 1.87 and 1.88 Å; nearest metal Ga at 2.51 Å", "from_the_defect_Å": 1.58, "in_the_perfect_film": "O at 1.83, 1.84, 1.84 and 1.86 Å; nearest metal Ga at 3.00 Å", "moved_from_there_Å": 0.32, "s_electrons_gained_in_r²SCAN": 0.06, "in_the_perfect_film_in_r²SCAN": {"C_Q_MHz": -13.4, "η": 0.82}, "C_Q_MHz": {"r²SCAN": -11.6, "LAK": -11.9, "HSE06": -12.1}, "η": {"r²SCAN": 0.16, "LAK": 0.27, "HSE06": 0.23}}], "other_atoms_within_4_Å": {"columns": "the atom (and its neighbours), its distance from the defect in Å, C_Q in MHz in the perfect film in r²SCAN, the same here in r²SCAN, LAK and HSE06, and η here in r²SCAN", "rows": ["Zn 16 (3 O, was 4 O) 2.48 22.4 44.2 44.9 45.3 0.56", "O 73 (GaZn2) 2.72 4.79 5.23 4.87 5.37 0.48", "O 143 (GaZn3) 2.72 -0.91 -0.61 -0.61 -0.63 0.88", "O 125 (GaZn2) 2.79 5.32 4.94 4.53 5.14 0.64", "O 115 (Ga2Zn) 2.97 -3.52 -3.50 -3.32 -3.69 0.40", "Zn 20 (4 O) 3.00 8.0 -6.5 -6.6 -6.7 0.35", "O 78 (Ga2Zn) 3.02 4.92 4.58 4.18 4.79 0.92", "Zn 50 (4 O) 3.37 17.8 21.2 21.6 21.6 0.37", "Zn 14 (4 O) 3.40 24.2 25.7 26.2 26.3 0.85", "O 146 (GaZn3) 3.41 3.28 2.82 2.66 2.94 0.76", "Zn 54 (4 O, was 3 O) 3.49 40.3 39.6 40.1 -41.2 0.95", "O 108 (GaZn2) 3.51 5.66 5.73 5.27 5.94 0.25", "Zn 56 (4 O) 3.53 -13.4 -11.8 -12.0 -12.5 0.54", "O 127 (Zn4) 3.55 2.34 -1.61 -1.48 -1.64 0.80", "Ga 2 (4 O) 3.60 -15.5 -15.5 -15.4 -16.1 0.36", "O 117 (Ga2Zn) 3.60 5.30 5.25 4.90 5.42 0.71", "O 87 (Zn4) 3.72 -1.56 -1.76 -1.75 -1.74 0.89", "O 72 (Zn4) 3.77 2.78 -2.73 -2.66 2.76 0.95", "Zn 57 (4 O) 3.98 -8.0 7.7 7.9 7.9 0.91"]}, "run_times": ["r²SCAN ground state, with core levels and field gradients, in VASP, 2 runs (149 to 150 atoms): 489 to 571 s each on 16 vCPUs (AMD EPYC, Intel Xeon).", "LAK ground state, with core levels and field gradients, in VASP (149 atoms): 541 s on 16 vCPUs (Intel Xeon).", "HSE06 ground state, with core levels and field gradients, in VASP (149 atoms): 2,430 s on 16 vCPUs (AMD EPYC)."]}